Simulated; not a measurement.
{"formula": "Cs2MgH4", "space_group": "I4/mmm", "property": "band gap under pressure", "method": {"name": "r²SCAN, from cells of slightly less and more volume with the shape and atoms relaxed, at 0 K", "program": "dft", "known_error": "In our tests of r²SCAN on nine mostly stiff crystals without moments, the gap's dE/d ln V was on average 1.0 eV from the measured one and its dE/dP 7 meV per GPa, though a soft crystal's error per GPa can be many times that."}, "notes": ["The remaining notes are on the crystal's structure and ground state.", "The measured crystal that matches it was made under high pressure, and may be only metastable at normal pressure.", "The gap in r²SCAN is typically 20 to 30% too narrow, by our tests."], "caution": "Some of these results are doubtful; see the notes after them.", "values": {"gap_slope_with_pressure_meV_per_GPa": 115, "gap_slope_with_log_volume_eV": -1.93, "least_direct_gap_slope_with_log_volume_eV": -0.26, "hydrostatic_bulk_modulus_GPa": 16.8}, "structure": {"cell": {"a": 4.291, "c": 14.844}, "sites": [["Cs", "4e", 0, 0, 0.3535], ["Mg", "2a", 0, 0, 0], ["H", "4c", 0, 0.5, 0], ["H", "4e", 0, 0, 0.1305]], "relaxed_in": "r²SCAN", "starting_structure": "a measured one, of the deuterated compound, from the Crystallography Open Database"}, "ground_state": {"method": "r²SCAN", "program": "dft", "energy_above_hull_meV_per_atom": 6, "band_gap_eV": 3.53, "magnetic_order": "none"}, "notes_on_the_results": {"notes": ["With 2% less and more volume (steps of 0.02 in ln V), and the shape and atoms relaxed, the pressure changes by +0.35 and −0.32 GPa, which is a bulk modulus of 16.8 GPa. Each 1% of volume changes a by 0.28% and c by 0.44%.", "The r²SCAN gap changes by +39 meV when squeezed and by −39 meV when stretched, so dE/d ln V is −1.93 eV and dE/dP is 114.8 meV per GPa.", "The least direct gap changes by +5 meV when squeezed and by −6 meV when stretched, so its dE/d ln V is −0.26 eV and its dE/dP is 15.5 meV per GPa.", "A slope of under 1 eV in the volume is within the method's error, so even its sign is unsure."]}, "run_times": {"this_property": ["r²SCAN relaxation in a fixed cell, 5 runs (7 atoms, 288 k-points): from 7 s (1 step) to 13 s (4 steps) on 4 vCPUs (AMD EPYC), summing to 46 s.", "r²SCAN single point with band energies, 3 runs (7 atoms, 64 k-points, bands at 44 k-points): 7 to 8 s each on 4 vCPUs (AMD EPYC), summing to 22 s.", "Together these used 4.5 vCPU-minutes."]}}